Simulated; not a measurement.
{"formula": "VN", "space_group": "Fm-3m", "property": "relaxed structure and ground state", "method": {"name": "optB88-vdW", "program": "VASP 6.6.1", "in_general": "The crystal is relaxed with density functional theory in VASP, a plane-wave PAW code, using optB88-vdW, a nonlocal van der Waals functional, with spin. DFT starts from a learned potential's guess (PET-MAD or PET-OMat) where that lies near the starting structure, and from the starting structure too where the guess goes far. A few collinear magnetic orders are tried wherever a moment survives, and the relaxation keeps the starting symmetry unless such an order lowers it. All this is at 0 K, for perfectly ordered crystals, without zero-point energy, spin–orbit coupling or a Hubbard U. VASP gives the energies, forces and stresses, and our own optimiser moves the atoms and the cell, with the stress corrected for the finite cutoff."}, "notes": ["This is the lowest state found from five collinear starts."], "values": {"volume_Å3_per_atom": 8.72, "density_g_per_cm3": 6.19, "formation_energy_eV_per_atom": -1.181, "band_gap_eV": 0.0, "magnetic_order": "none"}, "structure": {"cell": {"a": 4.116}, "sites": [["V", "4a", 0, 0, 0], ["N", "4b", 0.5, 0.5, 0.5]], "relaxed_in": "optB88-vdW", "starting_structure": "a measured one from the Crystallography Open Database", "before_relaxation": {"space_group": "Fm-3m", "cell": {"a": 4.133}, "sites": [["V", "4a", 0, 0, 0], ["N", "4b", 0.5, 0.5, 0.5]]}}, "measured": ["Measured at an unlisted temperature: a = 4.133 Å (Sharygin et al., Minerals, 2020; COD 1557477). The relaxed volume is 1.2% smaller."], "notes_on_the_results": {"notes": ["Relaxed VN: space group Fm-3m, 2 atoms in the primitive cell, 8.72 Å³ per atom, 6.19 g/cm³", "Neighbours: V has 6 N at 2.06 Å and 12 V at 2.91 Å [VN₆ octahedron]. N has 6 V at 2.06 Å.", "Formation energy: −1.181 eV per atom, from bcc V (space group Im-3m) and N₂ molecules.", "Magnetism: no moments.", "Band gap (optB88-vdW): none, so it is a metal. The density of states at the Fermi level, averaged over about 0.1 eV, is 0.88 per eV per atom."]}, "run_times": {"this_calculation": ["VASP, optB88-vdW single point, 10 runs (light settings): from 12 s (2 atoms, 13×13×13 k-mesh) to 4.9 min (8 atoms, 864 k-points, spin-polarised) on 16 vCPUs, summing to 8.7 min.", "The learned potential PET-OMat, finite-difference Hessian to precondition DFT's relaxation, 4 runs: from 6 s (2 atoms) to 9 s (4 atoms) on 4 vCPUs (AMD EPYC), summing to 29 s.", "VASP, optB88-vdW relaxation, 4 runs (3 steps): from 32 s (2 atoms, 14×14×14 k-mesh) to 3.1 min (4 atoms, 490 k-points, spin-polarised) on 16 vCPUs, summing to 7.2 min.", "VASP, optB88-vdW single point with band energies (2 atoms, 14×14×14 k-mesh, bands at 199 k-points): 82 s on 16 vCPUs (AMD EPYC).", "Together these used 4.7 vCPU-hours."]}}